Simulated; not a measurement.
{"formula": "Y3WO6(BO3)", "space_group": "P6_3", "property": "second-order optical susceptibility", "method": {"name": "r²SCAN perturbation theory to third order, for the electrons at low frequency with the ions held", "program": "The DFT code, with our own scripts for the figures over directions", "known_error": "In our tests on 17 crystals with gaps over 1.5 eV in r²SCAN, a main entry was typically 15% from the one measured with infrared light and at worst 3 times it, in NaNO₂, and small entries were far rougher."}, "notes": ["The response has local fields but no excitons, and keeps r²SCAN's own gap, which is about 3.8 eV on its k-mesh, though a mesh can miss the band edges.", "d is half of χ⁽²⁾, in Voigt's notation with x along a and z along c. Symmetry, and Kleinman's at low frequency, gives the entries that aren't listed, and all change sign in the inverted crystal.", "A powder's d is Kurtz and Perry's root mean square over orientations, which ignores phase matching. The largest d is a size, without its sign.", "Miller's ratio is the powder's d over the cube of the mean linear susceptibility.", "The values leave out spin–orbit coupling.", "The remaining notes are on the crystal's structure and ground state.", "In a wide-gap oxide of Ti, V, Nb, Ta, Mo or W, the gap in r²SCAN is typically 0 to 15% below the measured edge of absorption, by our tests."], "structure": {"cell": {"a": 8.467, "c": 5.341}, "sites": [["Y", "6c", 0.0822, 0.3579, 0], ["W", "2b", "1/3", "2/3", 0.4587], ["B", "2a", 0, 0, 0.3329], ["O", "6c", 0.0556, 0.1819, 0.3424], ["O", "6c", 0.1331, 0.6175, 0.2252], ["O", "6c", 0.1982, 0.733, 0.6668]], "relaxed_in": "r²SCAN", "starting_structure": "a guess, made by putting other elements into another crystal's structure, and relaxing or resizing it with learned potentials"}, "values": {"powder_d_pm_per_V": 0.49, "largest_d_with_pump_and_harmonic_polarised_alike_pm_per_V": 1.18, "light_polarised_for_that_d": "along c", "d_pm_per_V": {"d33": -1.18, "d31": 0.04}, "refractive_indices_for_light_polarised": {"across c": 2.013, "along c": 2.041}, "miller_ratio_pm_per_V": 0.017}, "ground_state": {"method": "r²SCAN", "program": "dft", "energy_above_hull_meV_per_atom": 9, "magnetic_order": "none"}, "run_times": {"this_property": ["r²SCAN DFPT Raman tensors and χ⁽²⁾ with their ground state (28 atoms, 12 k-points, 36-point k-mesh for the density and further k-points of its own for the field's response): 79 s on 16 vCPUs (AMD EPYC)."]}}